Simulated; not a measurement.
{"material": "YSb on H-terminated diamond(111)", "family": "contacts to diamond", "design": {"semiconductor": "diamond", "face": "(111)", "contact": "YSb", "termination": "H"}, "name": "YSb on H-terminated diamond(111)", "semiconductor": "diamond", "semiconductor_face": "(111)", "contact": "YSb", "contact_structure": "rock salt", "contact_space_group": "Fm-3m", "spin": "none, so any magnetic order is left out", "terminating_element": "H", "segregated_element": null, "method": "Periodic cells of alternating semiconductor and contact, each with two interfaces and its own orientation of the contact, which takes the strain. The learned potential PET-MAD chose each cell's endings and arrangement. Our DFT code then relaxed all but the semiconductor's middle in r²SCAN (PAW, 480 eV). A barrier joins r²SCAN's Fermi level to the bulk's HSE06 band edges through the electrostatic potential in that middle, with spin–orbit coupling in the valence edge. It and the interface energy are means of the cell's two interfaces. The interface energy is against the bulk semiconductor and the strained contact, whose strain energy is the learned potential's, at the chemical potentials given, which are in the middle of any range that is left free, and against the pure element for any added atoms. That with no reservoir has each cell at the potentials that favour it least, of those that the two crystals allow. A relaxation has settled once its forces are under 0.12 eV/Å and the next step promises under 0.03 eV, or once they are under 0.35 eV/Å and two steps have gained under 0.03 eV.", "check_against_measurements": {"summary": "This method failed its comparison with measurements on such contacts. Against published hole barriers of 38 contacts on bare or terminated diamond, it was 0.62 eV off (root mean square), and 0.31 eV too high on average. The difference between two contacts or terminations was 0.66 eV off, which ties with the 0.67 eV of predicting none. Compounds and interface energies are unchecked. That comparison came before terminated faces were made to keep their order, and a rerun of most of those cases was no better. The calculated gap is 5.30 eV, against a measured 5.47 (as quoted by Baumann and Nemanich, Journal of Applied Physics 83, 2072, 1998). So these values are this method's, and aren't known to be a real contact's.", "properties": {}}, "notes": ["with one cell, the barrier is that of the arrangement found, and another search could give a different one", "every interface is clean and at 0 K; the search lets the outer 3 to 4 Å of each crystal mix, which for a reactive metal can take up most or all of the contact, as that may be only 11 Å thick", "the search is short and can miss the lowest arrangement, and the barriers have no image lowering or band bending", "the k-mesh is shifted to leave out the zone's centre, so states at a band's very edge aren't sampled; a negative barrier means that the Fermi level lies in the band, and its size is rough", "VASP supplied the band edges' small steps from the k-mesh to the true extrema, and the spin–orbit shift", "each face has one terminating atom for each of its outer atoms, and the search favoured arrangements that keep that layer on it under the contact"], "electron_barrier_eV": 3.07, "hole_barrier_eV": 2.23, "hse06_band_gap_eV": 5.3, "interface_energy_J_per_m2": 0.35, "interface_energy_with_no_reservoir_J_per_m2": 0.35, "values_are": "means over the cells", "cells_without_a_result": 0, "barrier_standard_error_eV": 0.14, "barrier_standard_error_is": "from the 0.14 eV by which such a contact's cells usually scatter", "chemical_potentials_against_the_elements_eV": {"C": 0.0, "Y": -1.42, "Sb": -1.42}, "cells": [{"contact_face": "(111)", "contact_strains_percent": [-0.7, -0.7], "area_angstrom2": 32.9, "formula": "C108H12Sb8Y8", "electron_barrier_eV": 3.07, "hole_barrier_eV": 2.23, "interface_energy_J_per_m2": 0.35, "k_mesh": [6, 4, 1], "largest_force_eV_per_angstrom": 0.298, "relaxation_settled": true, "thickest_mixed_layer_angstrom": 0.0, "contact_atoms": 16, "contact_atoms_over_3.6_angstrom_from_the_semiconductors": 14, "structure_from_the_learned_potential": {"lattice_angstrom": [[0.0, 4.361, 0.0], [-7.553, 0.0, 0.0], [-0.126, -1.587, 36.496]], "species": ["Sb", "Sb", "Y", "H", "H", "H", "H", "H", "H", "C", "C", "C", "C", "C", "C", "C", "C", "C", "C", "C", "C", "C", "C", "C", "C", "C", "C", "C", "C", "C", "C", "C", "C", "C", "C", "C", "C", "C", "C", "C", "C", "C", "C", "C", "C", "C", "C", "C", "C", "C", "C", "C", "C", "C", "C", "C", "C", "C", "C", "C", "C", "C", "C", "C", "C", "C", "C", "C", "C", "C", "C", "C", "C", "C", "C", "C", "C", "C", "C", "C", "C", "C", "C", "C", "C", "C", "C", "C", "C", "C", "C", "C", "C", "C", "C", "C", "C", "C", "C", "C", "C", "C", "C", "C", "C", "C", "C", "C", "C", "C", "C", "C", "C", "C", "C", "C", "C", "H", "H", "H", "H", "H", "H", "Y", "Sb", "Sb", "Y", "Y", "Sb", "Sb", "Y", "Y", "Sb", "Sb", "Y", "Y"], "cartesian_positions_angstrom": [[-2.533, 1.551, -12.775], [-6.096, 3.735, -12.773], [-0.016, 1.549, -11.508], [-3.778, 0.733, -9.554], [-5.017, 2.902, -9.558], [-2.527, 2.906, -9.554], [-1.337, 0.69, -9.554], [-7.554, 2.995, -9.551], [-6.219, 0.69, -9.551], [-3.779, 0.724, -8.452], [-5.032, 2.907, -8.454], [-2.523, 2.906, -8.45], [-1.266, 0.723, -8.442], [-6.286, 0.727, -8.44], [-7.553, 2.914, -8.435], [-7.554, 1.452, -7.975], [-3.778, 3.635, -7.961], [-5.028, 1.458, -7.963], [-2.525, 1.453, -7.966], [-6.286, 3.633, -7.958], [-1.268, 3.631, -7.955], [-3.778, 3.64, -6.417], [-5.031, 1.452, -6.419], [-2.523, 1.455, -6.421], [-6.297, 3.632, -6.413], [-7.554, 1.457, -6.422], [-1.262, 3.635, -6.412], [-5.039, 0.0, -5.904], [-2.519, 4.363, -5.905], [-3.777, 2.187, -5.905], [-1.262, 2.179, -5.906], [-7.555, 0.004, -5.906], [-6.292, 2.177, -5.904], [-5.034, 0.002, -4.364], [-2.518, 0.0, -4.365], [-3.776, 2.185, -4.365], [-1.259, 2.181, -4.363], [-6.293, 2.184, -4.361], [-7.553, 0.0, -4.363], [-3.776, 0.731, -3.852], [-5.033, 2.911, -3.85], [-1.26, 0.726, -3.851], [-2.518, 2.91, -3.85], [-6.293, 0.728, -3.851], [-7.554, 2.908, -3.848], [-3.777, 0.727, -2.313], [-5.036, 2.907, -2.313], [-1.259, 0.727, -2.313], [-2.518, 2.907, -2.313], [-6.294, 0.727, -2.313], [-7.553, 2.907, -2.313], [-2.518, 1.454, -1.799], [-3.777, 3.634, -1.799], [0.0, 1.454, -1.799], [-1.259, 3.634, -1.799], [-5.036, 1.454, -1.799], [-6.294, 3.634, -1.799], [-2.518, 1.454, -0.257], [-3.777, 3.634, -0.257], [0.0, 1.454, -0.257], [-1.259, 3.634, -0.257], [-5.036, 1.454, -0.257], [-6.294, 3.634, -0.257], [-1.259, 2.18, 0.257], [-2.518, 4.361, 0.257], [-6.294, 2.18, 0.257], [0.0, 4.361, 0.257], [-3.777, 2.18, 0.257], [-5.036, 4.361, 0.257], [-1.259, 2.18, 1.799], [-2.518, 4.361, 1.799], [-6.294, 2.18, 1.799], [0.0, 4.361, 1.799], [-3.777, 2.18, 1.799], [-5.036, 4.361, 1.799], [0.0, 2.907, 2.313], [-1.259, 0.727, 2.313], [-5.036, 2.907, 2.313], [-6.294, 0.727, 2.313], [-2.518, 2.907, 2.313], [-3.777, 0.727, 2.313], [0.001, 2.903, 3.851], [-1.254, 0.725, 3.855], [-5.035, 2.906, 3.846], [-6.29, 0.723, 3.854], [-2.519, 2.905, 3.848], [-3.77, 0.724, 3.85], [-5.029, 1.453, 4.359], [-3.777, 3.632, 4.365], [-7.548, 1.452, 4.364], [-2.514, 1.454, 4.362], [-6.293, 3.629, 4.364], [-1.26, 3.629, 4.364], [-5.028, 1.453, 5.903], [-3.775, 3.632, 5.905], [-1.253, 3.636, 5.908], [0.009, 1.457, 5.902], [-2.51, 1.454, 5.904], [-6.287, 3.634, 5.905], [-6.287, 2.181, 6.418], [-1.25, 2.181, 6.417], [-3.769, 2.178, 6.417], [-5.03, 0.0, 6.423], [0.007, 4.365, 6.414], [-2.516, -0.0, 6.415], [-6.28, 2.173, 7.962], [-7.538, 0.002, 7.96], [-5.028, 4.36, 7.966], [-3.778, 2.172, 7.959], [-2.52, 0.0, 7.961], [-1.252, 2.177, 7.972], [-7.539, 2.909, 8.438], [-1.253, 0.716, 8.43], [-2.521, 2.907, 8.438], [-3.774, 0.724, 8.452], [-6.283, 0.723, 8.453], [-5.028, 2.907, 8.452], [-7.477, 2.939, 9.55], [-3.78, 0.729, 9.555], [-2.57, 2.943, 9.55], [-1.25, 0.646, 9.545], [-6.283, 0.723, 9.557], [-5.037, 2.908, 9.554], [-1.177, 2.138, 11.553], [-2.653, 4.32, 12.813], [-6.216, 2.154, 12.821], [0.019, 4.328, 14.637], [-3.854, 2.142, 14.681], [-1.301, 2.148, 16.453], [-5.057, 4.325, 16.488], [-6.348, 2.146, 18.269], [-2.523, 4.327, 18.268], [-0.022, 4.327, 20.085], [-3.819, 2.147, 20.051], [-5.016, 4.326, 21.858], [-1.335, 2.146, 21.898]]}, "structure_relaxed_in_r2scan": {"lattice_angstrom": [[0.0, 4.361, 0.0], [-7.553, 0.0, 0.0], [-0.09, -1.546, 36.614]], "species": ["Sb", "Sb", "Y", "H", "H", "H", "H", "H", "H", "C", "C", "C", "C", "C", "C", "C", "C", "C", "C", "C", "C", "C", "C", "C", "C", "C", "C", "C", "C", "C", "C", "C", "C", "C", "C", "C", "C", "C", "C", "C", "C", "C", "C", "C", "C", "C", "C", "C", "C", "C", "C", "C", "C", "C", "C", "C", "C", "C", "C", "C", "C", "C", "C", "C", "C", "C", "C", "C", "C", "C", "C", "C", "C", "C", "C", "C", "C", "C", "C", "C", "C", "C", "C", "C", "C", "C", "C", "C", "C", "C", "C", "C", "C", "C", "C", "C", "C", "C", "C", "C", "C", "C", "C", "C", "C", "C", "C", "C", "C", "C", "C", "C", "C", "C", "C", "C", "C", "H", "H", "H", "H", "H", "H", "Y", "Sb", "Sb", "Y", "Y", "Sb", "Sb", "Y", "Y", "Sb", "Sb", "Y", "Y"], "cartesian_positions_angstrom": [[-2.565, 1.512, -12.863], [-6.077, 3.693, -12.868], [-0.021, 1.512, -11.691], [-3.773, 0.729, -9.573], [-5.036, 2.924, -9.567], [-2.523, 2.911, -9.57], [-1.305, 0.716, -9.563], [-7.541, 2.952, -9.557], [-6.258, 0.706, -9.564], [-3.775, 0.732, -8.472], [-5.032, 2.914, -8.466], [-2.519, 2.913, -8.468], [-1.257, 0.732, -8.452], [-6.293, 0.731, -8.455], [-7.552, 2.916, -8.445], [-7.55, 1.46, -7.979], [-3.775, 3.641, -7.976], [-5.033, 1.461, -7.978], [-2.519, 1.461, -7.975], [-6.29, 3.639, -7.972], [-1.263, 3.639, -7.975], [-3.776, 3.634, -6.425], [-5.033, 1.458, -6.428], [-2.52, 1.457, -6.426], [-6.291, 3.638, -6.422], [-7.554, 1.457, -6.424], [-1.261, 3.638, -6.423], [-5.031, 0.005, -5.911], [-2.522, 4.367, -5.911], [-3.776, 2.183, -5.911], [-1.26, 2.181, -5.914], [-7.552, 0.004, -5.912], [-6.294, 2.182, -5.916], [-5.033, 0.003, -4.369], [-2.516, 0.0, -4.369], [-3.775, 2.18, -4.37], [-1.258, 2.181, -4.37], [-6.292, 2.183, -4.372], [-7.552, 0.003, -4.368], [-3.774, 0.729, -3.858], [-5.032, 2.909, -3.859], [-1.258, 0.728, -3.858], [-2.517, 2.908, -3.858], [-6.292, 0.73, -3.858], [-7.552, 2.908, -3.859], [-3.777, 0.727, -2.313], [-5.036, 2.907, -2.313], [-1.259, 0.727, -2.313], [-2.518, 2.907, -2.313], [-6.294, 0.727, -2.313], [-7.553, 2.907, -2.313], [-2.518, 1.454, -1.799], [-3.777, 3.634, -1.799], [0.0, 1.454, -1.799], [-1.259, 3.634, -1.799], [-5.036, 1.454, -1.799], [-6.294, 3.634, -1.799], [-2.518, 1.454, -0.257], [-3.777, 3.634, -0.257], [0.0, 1.454, -0.257], [-1.259, 3.634, -0.257], [-5.036, 1.454, -0.257], [-6.294, 3.634, -0.257], [-1.259, 2.18, 0.257], [-2.518, 4.361, 0.257], [-6.294, 2.18, 0.257], [0.0, 4.361, 0.257], [-3.777, 2.18, 0.257], [-5.036, 4.361, 0.257], [-1.259, 2.18, 1.799], [-2.518, 4.361, 1.799], [-6.294, 2.18, 1.799], [0.0, 4.361, 1.799], [-3.777, 2.18, 1.799], [-5.036, 4.361, 1.799], [0.0, 2.907, 2.313], [-1.259, 0.727, 2.313], [-5.036, 2.907, 2.313], [-6.294, 0.727, 2.313], [-2.518, 2.907, 2.313], [-3.777, 0.727, 2.313], [-0.0, 2.906, 3.859], [-1.258, 0.724, 3.859], [-5.033, 2.903, 3.858], [-6.289, 0.722, 3.859], [-2.519, 2.906, 3.857], [-3.774, 0.723, 3.857], [-5.03, 1.451, 4.368], [-3.777, 3.631, 4.37], [-7.55, 1.45, 4.368], [-2.516, 1.452, 4.368], [-6.291, 3.629, 4.371], [-1.261, 3.631, 4.371], [-5.028, 1.453, 5.908], [-3.77, 3.636, 5.91], [-1.254, 3.641, 5.915], [0.006, 1.456, 5.915], [-2.513, 1.456, 5.91], [-6.28, 3.636, 5.913], [-6.285, 2.182, 6.426], [-1.256, 2.185, 6.426], [-3.772, 2.184, 6.425], [-5.024, 0.004, 6.426], [0.012, 4.359, 6.425], [-2.515, 0.003, 6.423], [-6.284, 2.183, 7.976], [-7.544, 0.002, 7.974], [-5.029, 4.365, 7.975], [-3.772, 2.185, 7.976], [-2.512, 0.003, 7.97], [-1.254, 2.183, 7.981], [-7.546, 2.908, 8.449], [-1.251, 0.728, 8.448], [-2.511, 2.911, 8.454], [-3.767, 0.732, 8.466], [-6.289, 0.731, 8.466], [-5.029, 2.912, 8.47], [-7.495, 2.926, 9.56], [-3.766, 0.719, 9.568], [-2.551, 2.932, 9.563], [-1.265, 0.686, 9.559], [-6.283, 0.739, 9.568], [-5.03, 2.903, 9.57], [-1.199, 2.151, 11.659], [-2.698, 4.331, 12.825], [-6.201, 2.149, 12.809], [0.027, 4.329, 14.646], [-3.848, 2.149, 14.714], [-1.274, 2.148, 16.451], [-5.067, 4.329, 16.497], [-6.339, 2.148, 18.306], [-2.52, 4.328, 18.249], [-0.03, 4.328, 20.102], [-3.793, 2.148, 20.059], [-5.012, 4.328, 21.848], [-1.332, 2.147, 21.91]]}}], "run_times": ["structure search with the learned potential PET-MAD (136 atoms): 1,219 s on 16 vCPUs (Intel Xeon).", "r²SCAN relaxation in our DFT code (136 atoms): 110 s on 16 vCPUs (AMD EPYC).", "r²SCAN single point in our DFT code (136 atoms): 119 s on 16 vCPUs (AMD EPYC)."]}